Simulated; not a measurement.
{"formula": "C2H6N4NaO4P", "space_group": "C2/c", "property": "Seebeck coefficient against doping and temperature", "of": {"carriers": "holes"}, "method": {"name": "Boltzmann equation at a constant relaxation time, on HSE06's bands with spin–orbit coupling, as our own script fitted them to its levels and r²SCAN's", "program": "The DFT code and BoltzTraP2 26.3.1", "known_error": "In our only tests with gaps over 1 eV in r²SCAN, on three oxides and TiCoSb, whose gaps reach 2.2 eV, it fell short of all 14 measured coefficients, typically by a third."}, "notes": ["BoltzTraP2 interpolated the bands from 94 k-points that symmetry leaves distinct, and misses further points near the edges by about 1 meV.", "Each mass is that of one parabolic band with as many holes and the same conductivity or Seebeck coefficient.", "The values without an axis are for grains of all orientations side by side. In so low a symmetry the axes are the conductivity's principal ones, which are found anew at each doping and temperature.", "While one sign of carrier conducts, the coefficient depends on how the relaxation time changes with energy, and not on its length. The second set of values has scattering in proportion to the density of states, which in doped crystals missed measurements by more, nearly always falling short, and sometimes had the wrong sign.", "The highest power factor is sought among the dopings of 10¹⁷ to 10²¹ per cm³ that give the coefficient the carriers' own sign, and leave the Fermi level within 0.5 eV of the gap.", "Doping only moves the Fermi level in the static crystal's bands, which is crude at 10²¹ per cm³. Phonon drag and polarons are left out, and whether the crystal can be so doped or so heated isn't calculated.", "The remaining notes are on the crystal's structure and ground state.", "The gap in r²SCAN+rVV10 is typically 20 to 30% too narrow, by our tests."], "caution": "Some of these results are doubtful; see the notes after them.", "structure": {"cell": {"a": 8.87, "b": 11.625, "c": 6.766, "beta": 103.74}, "sites": [["Na", "4a", 0, 0, 0], ["C", "8f", 0.2068, 0.403, 0.1336], ["P", "4e", 0, 0.2545, 0.25], ["O", "8f", 0.0204, 0.1937, 0.4485], ["O", "8f", 0.1949, 0.0183, 0.816], ["N", "8f", 0.1457, 0.3758, 0.9388], ["N", "8f", 0.1562, 0.3427, 0.2796], ["H", "8f", 0.0852, 0.3012, 0.9098], ["H", "8f", 0.1931, 0.4138, 0.8329], ["H", "8f", 0.2187, 0.3598, 0.4227]], "relaxed_in": "r²SCAN+rVV10", "starting_structure": "a calculated one from the Materials Project"}, "values": {"net_doping_per_cm3": [1e+18, 1e+19, 1e+20, 1e+21], "seebeck_coefficient_microvolt_per_K": {"300 K": [722, 523, 324, 123], "600 K": [754, 555, 356, 150], "900 K": [772, 573, 374, 170]}, "seebeck_coefficient_with_scattering_by_density_of_states_microvolt_per_K": {"300 K": [712, 514, 317, 124], "600 K": [754, 555, 356, 152], "900 K": [772, 574, 375, 171]}, "seebeck_coefficient_by_axis_microvolt_per_K": {"best conducting": {"300 K": [724, 525, 327, 126], "600 K": [753, 555, 356, 149], "900 K": [766, 568, 368, 162]}, "second": {"300 K": [709, 511, 312, 109], "600 K": [746, 548, 349, 145], "900 K": [777, 579, 380, 182]}, "third": {"300 K": [728, 529, 330, 125], "600 K": [764, 566, 367, 164], "900 K": [791, 593, 394, 194]}}, "conductivity_over_relaxation_time_1e18_per_ohm_m_s": {"300 K": [0.0043, 0.043, 0.43, 3.9], "600 K": [0.0033, 0.033, 0.33, 3.0], "900 K": [0.0026, 0.026, 0.26, 2.3]}, "conductivity_over_relaxation_time_by_axis_1e18_per_ohm_m_s": {"best conducting": {"300 K": [0.0089, 0.089, 0.88, 8.2], "600 K": [0.0069, 0.069, 0.69, 6.2], "900 K": [0.0053, 0.053, 0.53, 4.7]}, "second": {"300 K": [0.0023, 0.023, 0.23, 2.0], "600 K": [0.0016, 0.016, 0.16, 1.4], "900 K": [0.0013, 0.013, 0.12, 1.1]}, "third": {"300 K": [0.0017, 0.017, 0.17, 1.6], "600 K": [0.0014, 0.014, 0.14, 1.3], "900 K": [0.0012, 0.012, 0.12, 1.1]}}, "fermi_level_below_the_valence_band_top_eV": {"300 K": [-0.17, -0.11, -0.04, 0.03], "600 K": [-0.37, -0.25, -0.13, 0.0], "900 K": [-0.59, -0.41, -0.23, -0.04]}, "conductivity_mass_in_electron_masses": {"300 K": [6.5, 6.5, 6.6, 7.2], "600 K": [8.5, 8.5, 8.6, 9.5], "900 K": [11, 11, 11, 12]}, "seebeck_mass_in_electron_masses": {"300 K": [5.9, 5.8, 5.7, 4.7], "600 K": [3.8, 3.8, 3.7, 3.1], "900 K": [2.9, 2.9, 2.8, 2.5]}, "highest_power_factor_over_relaxation_time_1e10_W_per_m_K2_s": {"300 K": 7.0, "600 K": 7.3, "900 K": 6.9}, "doping_at_that_power_factor_per_cm3": {"300 K": 5e+20, "600 K": 6e+20, "900 K": 7e+20}, "seebeck_coefficient_at_that_power_factor_microvolt_per_K": {"300 K": 184, "600 K": 197, "900 K": 198}, "gap_of_these_bands_eV": 6.47}, "ground_state": {"method": "r²SCAN+rVV10", "program": "dft", "energy_above_hull_meV_per_atom": 38, "magnetic_order": "none"}, "notes_on_the_results": {"notes": ["The holes are so heavy that they may hop rather than move in bands, which the calculation assumes.", "The bands are r²SCAN's, corrected by a fit to HSE06's own levels at 36 k-points. Near the edges the fit misses a point that is left out of it by about 6 meV, on average.", "The bands have a gap of 6.47 eV, against a gap of 5.42 eV in r²SCAN with spin–orbit coupling.", "Within 0.3 eV of their top, the valence bands have maxima at the zone-boundary point k = (0, 1, 0) (one valley) and at a point near k = (0.43, 0, −0.28) (2 valleys, 0.23 eV lower). Here k is in the reciprocal axes of the conventional cell. Valleys with a barrier of under 15 meV between them count as one."]}, "run_times": {"this_property": ["r²SCAN single point (36 atoms, 30 k-points): 18 s on 4 vCPUs (AMD EPYC).", "r²SCAN single point (36 atoms, 135 k-points): 10 s on 16 vCPUs (AMD EPYC).", "r²SCAN single point with band energies, 2 runs (36 atoms, 30 k-points): 7 s (bands at 13 k-points) and 12 s (bands at 74 k-points) on 16 vCPUs (AMD EPYC).", "r²SCAN+SOC single point with band energies, 4 runs (36 atoms, 30 k-points): from 15 s (bands at 6 k-points) to 39 s (bands at 42 k-points) on 16 vCPUs, summing to 1.8 min.", "Gaussian-process model of a hybrid's correction to the bands, 3 runs: 1 to 2 s each on 4 vCPUs (AMD EPYC), summing to 4 s.", "HSE06+SOC single point with band energies, 2 runs (36 atoms, 12 k-points, light settings): 2.1 min (bands at 12 k-points) and 2.5 min (bands at 18 k-points) on 16 vCPUs.", "BoltzTraP2, band interpolation and Boltzmann transport (36 atoms, 15 bands, 94 irreducible k-points): 4 s on 4 vCPUs (AMD EPYC).", "BoltzTraP2, band interpolation and search for valleys (36 atoms, 15 bands, 94 irreducible k-points): 2 s on 4 vCPUs (AMD EPYC).", "Together these used 1.9 vCPU-hours."]}}